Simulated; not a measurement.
{"formula": "LaBi3Te6", "space_group": "P2_1/m", "property": "point defect", "of": {"defect": "interstitial Bi"}, "method": {"name": "r²SCAN+rVV10 supercell at one k-point, searched from several starting structures in PBEsol, corrected for its size, and set against HSE06's band edges", "program": "VASP 6.6.1, with our DFT code for the band edges and the permittivity, and pydefect 0.10.1 for the correction"}, "notes": ["Charges from +3 to +1 were calculated, in a supercell of 60 atoms whose images lie 13.1 Å apart. There, at one mean-value k-point, away from Γ, VASP relaxed 15 defect structures with PBEsol, and then, with r²SCAN+rVV10, the best at each charge that the defect held. A relaxation stops, often at its first step in the second functional, once it is predicted to gain under 4 meV more in the first or 8 meV in the second, and that gain is counted. One that runs out of steps may have up to 50 meV left. The size correction (after Kumagai and Oba) uses a static permittivity of 25 to 43 by axis.", "Only its likeliest places were calculated, so a lower one may have been missed. Only the nearest neighbours are listed, so longer bonds may be left out.", "The remaining notes are on the crystal's structure and ground state.", "The ground state's band edges weren't searched for again with spin–orbit coupling, so its gap with that may be too wide. The ground state's two gaps alone don't show whether spin–orbit coupling has inverted the bands.", "Without spin–orbit coupling, the gap in r²SCAN+rVV10 of a compound of Pb, Bi or Po can be far wider than the real one, as it is in PbTe and Bi₂Te₃.", "With spin–orbit coupling a gap in r²SCAN+rVV10 is usually too narrow, unless the bands are inverted, so it needn't be nearer the real one than the gap without."], "caution": "Some of these results are doubtful; see the notes after them.", "structure": {"cell": {"a": 13.141, "b": 4.403, "c": 13.132, "beta": 110.34}, "sites": [["La", "2e", 0.1959, 0.25, 0.0437], ["Bi", "2e", 0.3423, 0.25, 0.4501], ["Bi", "2e", 0.6028, 0.25, 0.1483], ["Bi", "2e", 0.9598, 0.25, 0.6953], ["Te", "2e", 0.1217, 0.25, 0.4759], ["Te", "2e", 0.2342, 0.25, 0.8005], ["Te", "2e", 0.5626, 0.25, 0.3862], ["Te", "2e", 0.6011, 0.25, 0.9201], ["Te", "2e", 0.7577, 0.25, 0.7478], ["Te", "2e", 0.9721, 0.25, 0.1081]], "relaxed_in": "r²SCAN+rVV10", "starting_structure": "a calculated one from the Alexandria database"}, "values": {"host_band_gap_eV": 1.13, "stable_charges": null, "transition_levels": [{"charges": "+3/+2", "above_valence_band_eV": null, "below_conduction_band_eV": null}, {"charges": "+2/+1", "above_valence_band_eV": null, "below_conduction_band_eV": null}, {"charges": "+1/0", "above_valence_band_eV": null, "below_conduction_band_eV": null}], "formation_energy_with_fermi_level_at_valence_band_top_eV": {"+3": -0.33, "+2": null, "+1": 0.56, "0": null}, "formation_energy_with_fermi_level_in_mid_gap_eV": null, "growth_for_these_energies": {"favours_the_defect": "most", "chemical_potentials_from_elements_at_0_K_eV": {"Bi": -0.04}, "in_equilibrium_with": ["the phases into which the crystal would decompose, in its place", "solid Bi₄Te₃ from the Materials Project", "solid Bi₂Te₃ from the Materials Project"]}, "unpaired_electrons": {"+3": 0, "+2": 1, "+1": 0}}, "ground_state": {"method": "r²SCAN+rVV10", "program": "our DFT code", "energy_above_hull_meV_per_atom": 27, "magnetic_order": "none"}, "notes_on_the_results": {"notes": ["Aligned by the mean electrostatic potential, HSE06's valence-band top lies 0.15 eV below r²SCAN+rVV10's, and its conduction-band bottom 0.08 eV above r²SCAN+rVV10's, whose gap is 0.90 eV with the supercell's settings. These values leave out spin–orbit coupling, which narrows the ground state's gap by 0.79 eV. Unless it is said below, a deep level stays put while those edges move, so its depth changes by that edge's shift.", "The level (+1/0) isn't settled: at a charge of 0, its electron might trap itself in so polar a crystal, and no distortion that would trap it was calculated. It isn't known whether the defect can turn negative.", "At a charge of +3, it has 5 Te at 3.03 to 3.18 Å and 1 Bi at 3.68 Å. At a charge of +1, it has 5 Te at 3.02 to 3.56 Å and 1 Bi at 3.48 Å. At a charge of +2 the defect has the localised electron. 31% of its orbital is on one Bi, with 15% on another Bi and 16% in all on two Te, up to 6.5 Å away. The first Bi's 5 bonds to Te, of 3.03 to 3.18 Å, change by between −0.03 and +0.33 Å. The Bi moves 0.34 Å relative to those neighbours.", "These energies put the crystal 27 meV per atom above its competing phases of other formulas, which is within the functional's error, so it is taken as level with them, which narrows the chemical potentials' range or fixes them. From its element at 0 K, whatever else that would form, it costs 0.04 eV less.", "The following capture's numbers are only for information, and aren't settled, since the energy of one of its two charges isn't. At a charge of +2 the defect can capture a hole from the valence-band top, which frees 0.41 eV. The atoms then move, by 7.0 amu^½ Å in mass-weighted distance, and give 0.24 eV to phonons, so the emission peaks at 0.17 eV. Of that relaxation, 0.04 eV is the correction for the cell's size, mostly for the ions' polarisation beyond it. The motion and its forces are only those within the cell. By the forces that set off that motion, the phonons' mean energy is 8 meV, and so the Huang–Rhys factor is 30. That makes the band 0.10 eV wide at half its height in the cold, and 0.26 eV at 300 K. The two states' parabolas cross 0.03 eV up, which is the classical barrier to capture without light. Any error in HSE06's gap passes into these energies.", "The search stops at a charge of +3, though the defect has more electrons to lose. So a level may be missing, and the formation energy too high where the Fermi level is low.", "These further numbers aren't settled. With a calculated band mass of 0.92 free-electron masses, a hydrogen-like model would bind the electron at a charge of 0 by roughly 0.01 eV.", "At a charge of +2 the electron is loosely trapped. In our tests such ones came out up to 1.1 eV deeper than in HSE06, so that charge's energy and levels aren't settled. That charge may be the lowest in mid-gap, so the energy there isn't settled.", "These numbers aren't settled, and are only for information. The charges that came out stable are +3, +2, +1 and 0. With the Fermi level at the valence-band top, the formation energy came out at 0.08 eV at a charge of +2 and 1.68 eV or less at 0. A bound isn't a run's energy, but that of the next charge with a weakly bound carrier added. A localised carrier's energy is from an orbital of the distorted cell without it, and moves with its band edge from r²SCAN to HSE06. Counted from the valence-band top, the runs put the level (+3/+2) at 0.41 eV and the level (+2/+1) at 0.48 eV. In mid-gap the formation energy came out at 1.12 eV.", "With the Fermi level less than 0.11 eV above the valence-band top its energy is below zero, so it would form until it had pushed the Fermi level back."], "on_the_method": {"known_error": "This sort of defect wasn't checked systematically, but donors' levels deeper than 0.1 eV were 0.4 eV from measured ones on average, and anion vacancies' 0.6 eV; formation energies were 0.5 eV off for Schottky and Frenkel pairs, nearly all in halides, and a like calculation of neutral oxygen vacancies was 0.8 eV off."}}, "run_times": {"this_property": ["Our DFT code, r²SCAN single point (20 atoms, 18 k-points): 17 s on 4 vCPUs (AMD EPYC).", "Our DFT code, r²SCAN single point (20 atoms, 56 k-points): 16 s on 16 vCPUs (AMD EPYC).", "Our DFT code, r²SCAN single point with band energies, 4 runs (20 atoms): from 13 s (36 k-points, bands at 4 k-points) to 28 s (18 k-points, bands at 45 k-points) on 16 vCPUs (AMD EPYC), summing to 90 s.", "Our DFT code, HSE06 single point with band energies (20 atoms, 18 k-points, bands at 3 k-points): 6.2 min on 32 vCPUs (AMD EPYC).", "Our DFT code, r²SCAN DFPT Γ-point phonons, permittivity and Born charges with their ground state (20 atoms, 36 k-points, 256-point k-mesh for the field's response in a reduced basis): 54 min on 16 vCPUs (AMD EPYC).", "Our DFT code, r²SCAN DFPT permittivity and Born charges with their ground state (20 atoms, 140 k-points, further k-points of its own for the field's response): 6.6 min on 16 vCPUs (AMD EPYC).", "pydefect, finite-size charge corrections, 25 runs: 2 to 3 s each on 4 vCPUs (Intel Xeon), summing to 54 s.", "Its runs, timed or not, include those on the perfect crystal, and any on an element, but not those behind its hull of competing phases."]}}